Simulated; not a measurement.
{"material": "amorphous Sn₆₈Zn₃₂ oxide", "family": "amorphous oxide semiconductors", "design": {"base": "Sn", "second": "Zn", "second_percent": 32, "third": null, "third_percent": 0, "fourth": null, "fourth_percent": 0}, "nominal_atomic_percent": {"O": 62.69, "Sn": 25.37, "Zn": 11.94}, "method": "One cell of this glass, which learned potentials quenched from the melt and DFT then relaxed. One cell's values scatter about the glass's. Springs kept the hot anions from pairing. So fast a quench leaves more disorder than a real glass has, and the composition may really crystallise or unmix. VASP then calculated the cells in r²SCAN+rVV10 at one k-point, without spin. A cell counts as relaxed if no force is over 0.15 eV/Å. A learned potential proposes how the ions follow a strain or a field, and directions in which it slides are pinned. That can leave one cell's modulus a fifth too high. The moduli are Voigt's averages, an upper bound. Neighbours are counted within 1.32 times the cation's usual distance to its three nearest anions, and their means are over the cations. The mean bond length averages each kind of bond's median. The formation energy is from the elements' crystals and molecules, whose runs had their own cutoff and k-meshes, with no correction. The electrons' responses are plain r²SCAN's. ε∞ is from our DFT code, by perturbation theory on a 3×3×3 mesh, with the cells as VASP had relaxed them. The ions' part of κ is VASP's, with Born charges from a finite field at one k-point. The spectrum is VASP's, of independent electrons on a 3×3×3 mesh, with the empty bands raised by HSE06's shift. Tauc's line is fitted where α is 30,000 to 200,000 per cm, and no gap is given where it ends well below the cells' lowest transitions. The index is at 633 nm, from our DFT code's ε∞, with that spectrum's dispersion.", "check_against_measurements": {"summary": "Against measurements on dense films and bulk glasses of oxides and oxynitrides, this method's mean error, and its root-mean-square error in a change, were: density 1% low and 5% (45 cases); Young's modulus 18% low and 21% (29 cases); index 1% high and 3% (34 cases); dielectric constant κ 3% low and 37% (76 cases); Tauc gap 13% low and 23% (31 cases, and 1 with no value). Over amorphous materials of all sorts, they were 1% high and 2% for 50 bond lengths, and 1% high and 13% for 53 coordination numbers. No formation energy or thermal conductivity was compared. Those cases had ε∞ from VASP's finite field at one k-point, so the index and κ with our DFT code's ε∞ haven't been compared with measurements.", "properties": {"density": {"bar": "met", "least_change_taken_as_resolved": "12%"}, "Young's modulus": {"bar": "missed, with an error in a change of 21% (23% among films), against a bar of 11% and 64% for predicting no change", "least_change_taken_as_resolved": "26%"}, "refractive index": {"bar": "missed, with an error in a change of 4.1% among films, against a bar of 3.5% and 19% for predicting no change", "least_change_taken_as_resolved": "7%"}, "dielectric constant κ": {"bar": "missed, with an error in a change of 37% (45% among films), against a bar of 15% and 90% for predicting no change", "least_change_taken_as_resolved": "57%"}, "mean bond length": {"bar": "missed, with an error in a change of 2.7% among films, against a bar of 2% and 22% for predicting no change", "least_change_taken_as_resolved": "4%"}, "mean coordination number": {"bar": "missed, with an error in a change of 13% (15% among films), against a bar of 10% and 69% for predicting no change", "least_change_taken_as_resolved": "17%"}}}, "atoms_in_the_cell": {"O": 62, "Sn": 25, "Zn": 12}, "density_g_per_cm3": 6.427, "youngs_modulus_gpa": 136.0, "mean_coordination": 5.514, "mean_bond_length_angstrom": 2.052, "formation_energy_ev_per_atom": -1.735, "static_dielectric_constant": 13.169, "refractive_index": 2.127, "tauc_gap_ev": 2.234, "bulk_modulus_gpa": 116.596, "shear_modulus_gpa": 52.084, "electronic_dielectric_constant": 4.294, "hse06_gap_between_levels_at_gamma_ev": 2.16, "failures": [], "structure_from_the_learned_potential": {"cubic_cell_side_angstrom": 10.696, "positions_angstrom": {"O": [[6.02, 0.066, 9.766], [7.443, 8.357, 10.151], [8.437, 9.893, 4.099], [8.302, 10.104, 8.565], [5.469, 0.165, 4.566], [5.941, 9.848, 1.911], [9.127, 0.232, 0.245], [5.305, 4.856, 9.996], [3.085, 0.12, 8.07], [9.422, 3.786, 5.067], [4.902, 7.842, 8.212], [6.589, 2.461, 8.682], [8.905, 4.342, 2.334], [3.43, 9.071, 2.985], [7.834, 1.233, 6.242], [6.246, 2.589, 3.922], [1.566, 2.361, 7.408], [10.04, 7.67, 8.739], [3.806, 1.3, 2.417], [9.062, 6.387, 6.186], [0.451, 4.02, 9.65], [3.176, 6.648, 0.018], [3.866, 5.678, 6.976], [9.493, 1.715, 8.48], [0.627, 9.042, 0.177], [3.574, 3.766, 4.684], [10.648, 0.905, 5.65], [6.037, 4.567, 2.108], [2.987, 4.135, 8.786], [5.497, 10.384, 7.271], [0.895, 4.685, 6.751], [8.56, 1.762, 3.042], [9.039, 8.396, 1.434], [8.251, 3.172, 10.682], [0.825, 9.169, 3.387], [6.529, 1.69, 0.933], [0.474, 1.108, 2.879], [3.484, 9.851, 0.227], [6.98, 8.197, 6.541], [2.656, 0.926, 4.792], [8.735, 4.254, 7.816], [4.038, 1.841, 10.094], [1.399, 1.21, 10.376], [8.444, 5.665, 10.132], [4.302, 7.951, 5.344], [9.634, 6.905, 3.799], [5.467, 7.241, 0.987], [9.715, 9.058, 6.199], [2.047, 8.175, 8.655], [0.24, 3.126, 1.332], [6.837, 7.823, 3.578], [4.299, 2.335, 6.678], [0.919, 4.281, 3.893], [1.172, 7.022, 5.715], [2.095, 9.31, 6.046], [1.633, 6.735, 3.022], [3.989, 5.951, 2.934], [6.414, 5.417, 5.266], [3.011, 4.029, 1.163], [6.784, 5.829, 7.919], [0.177, 6.291, 0.767], [0.489, 10.271, 8.027]], "Sn": [[9.812, 4.582, 0.456], [1.957, 10.093, 9.639], [8.334, 7.995, 5.004], [7.091, 4.384, 9.285], [2.923, 3.915, 6.746], [2.426, 7.998, 4.374], [6.479, 9.105, 8.487], [7.034, 8.222, 1.565], [0.615, 8.293, 7.211], [10.591, 5.522, 5.127], [10.514, 3.351, 7.866], [4.557, 5.416, 1.053], [4.346, 1.884, 4.389], [4.892, 1.316, 8.303], [7.796, 1.303, 9.887], [0.028, 7.644, 2.274], [4.868, 0.548, 0.86], [7.298, 3.103, 2.093], [9.377, 9.038, 10.159], [7.324, 0.85, 4.418], [9.338, 0.26, 7.05], [10.247, 2.957, 3.308], [5.547, 6.689, 6.531], [2.295, 3.039, 10.299], [1.76, 0.597, 6.516]], "Zn": [[8.706, 6.373, 8.168], [1.361, 7.049, 10.144], [5.231, 4.902, 3.928], [3.764, 8.196, 1.215], [5.258, 9.072, 3.829], [2.27, 0.128, 2.975], [2.404, 4.828, 2.896], [3.908, 9.152, 7.018], [3.934, 5.988, 8.961], [10.649, 1.18, 0.969], [10.269, 10.495, 4.026], [7.887, 4.509, 6.028]]}}, "structure_relaxed_by_dft": {"cubic_cell_side_angstrom": 10.702, "positions_angstrom": {"O": [[6.025, 0.065, 9.771], [7.442, 8.364, 10.153], [8.436, 9.894, 4.111], [8.305, 10.108, 8.556], [5.472, 0.172, 4.572], [5.956, 9.86, 1.916], [9.127, 0.23, 0.239], [5.3, 4.852, 9.996], [3.09, 0.128, 8.076], [9.434, 3.777, 5.073], [4.896, 7.861, 8.215], [6.588, 2.468, 8.687], [8.914, 4.348, 2.341], [3.434, 9.072, 2.99], [7.857, 1.25, 6.224], [6.252, 2.603, 3.923], [1.56, 2.361, 7.406], [10.05, 7.677, 8.75], [3.818, 1.303, 2.427], [9.069, 6.387, 6.188], [0.445, 4.025, 9.652], [3.17, 6.651, 0.018], [3.864, 5.681, 6.976], [9.498, 1.712, 8.486], [0.624, 9.059, 0.176], [3.571, 3.779, 4.683], [10.659, 0.903, 5.651], [6.044, 4.574, 2.098], [2.99, 4.13, 8.794], [5.507, 10.401, 7.269], [0.893, 4.691, 6.752], [8.565, 1.762, 3.03], [9.044, 8.386, 1.432], [8.262, 3.171, 10.691], [0.827, 9.17, 3.382], [6.533, 1.691, 0.934], [0.475, 1.104, 2.887], [3.482, 9.859, 0.229], [6.985, 8.203, 6.544], [2.668, 0.93, 4.799], [8.728, 4.253, 7.824], [4.033, 1.839, 10.105], [1.393, 1.212, 10.378], [8.45, 5.672, 10.146], [4.311, 7.944, 5.344], [9.643, 6.91, 3.8], [5.467, 7.248, 0.98], [9.724, 9.061, 6.197], [2.05, 8.176, 8.661], [0.241, 3.121, 1.334], [6.843, 7.814, 3.582], [4.302, 2.349, 6.682], [0.922, 4.27, 3.901], [1.175, 7.022, 5.722], [2.096, 9.317, 6.041], [1.621, 6.716, 3.049], [3.997, 5.966, 2.932], [6.416, 5.407, 5.289], [3.011, 4.034, 1.174], [6.786, 5.855, 7.942], [0.172, 6.292, 0.772], [0.49, 10.274, 8.032]], "Sn": [[9.819, 4.582, 0.459], [1.958, 10.103, 9.642], [8.338, 7.992, 5.01], [7.094, 4.394, 9.295], [2.918, 3.921, 6.754], [2.436, 7.992, 4.374], [6.481, 9.114, 8.485], [7.034, 8.223, 1.569], [0.619, 8.295, 7.215], [10.599, 5.524, 5.121], [10.513, 3.356, 7.868], [4.557, 5.422, 1.049], [4.353, 1.898, 4.392], [4.891, 1.323, 8.311], [7.8, 1.308, 9.886], [0.034, 7.645, 2.276], [4.872, 0.55, 0.862], [7.305, 3.11, 2.085], [9.376, 9.043, 10.166], [7.326, 0.852, 4.406], [9.347, 0.262, 7.048], [10.255, 2.951, 3.311], [5.548, 6.692, 6.546], [2.294, 3.042, 10.312], [1.765, 0.597, 6.517]], "Zn": [[8.71, 6.389, 8.174], [1.353, 7.058, 10.154], [5.256, 4.928, 3.921], [3.754, 8.2, 1.214], [5.263, 9.076, 3.839], [2.271, 0.128, 2.979], [2.433, 4.803, 2.93], [3.914, 9.17, 7.001], [3.922, 6.007, 8.96], [10.652, 1.169, 0.974], [10.275, 10.486, 4.032], [7.895, 4.49, 6.028]]}}, "run_times": ["melt and quench on the learned potential PET-MAD-S 1.6, 3 runs (99 atoms): 2,217 to 3,724 s each on 16 vCPUs (Intel Xeon).", "r²SCAN response to a field in our DFT code, 4 runs (99 to 102 atoms): 28 to 36 s each on one H100."]}